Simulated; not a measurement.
{"formula": "CaLa2Cu2O6", "space_group": "I4/mmm", "property": "relaxed structure and formation energy", "method": {"name": "r²SCAN", "program": "dft", "known_error": "On oxides and halides in our tests, it missed measured formation enthalpies by 0.07 eV per atom and volumes by 1% on average. Its competing phases and elements may have used any of our builds. Put on one zero, their energies agreed within 0.13 meV per atom in nine of ten, but about one magnetic run in fifty ended in another state."}, "notes": ["A learned potential took the relaxation's first steps, and DFT finished it. No distortion of lower symmetry was looked for, except any that an order of spins or orbitals brings, so the crystal may be unstable against one.", "The hull is built from a list of measured and predicted phases of these elements, in the same method. Most of those were relaxed by a learned potential and then loosely by DFT, which in a few left the potential's cell as it was.", "In our tests the cohesive energies of 22 transition metals missed by 0.4 eV per atom on average, and a compound carries its elements' errors in proportion.", "A label such as O1 counts that element's sites, in the structure's order.", "The formation energy is relative to fcc Ca, double hcp La, fcc Cu and O₂ molecules.", "Our list of phases has no other structure of this formula, so none was compared.", "Its gap is called direct or indirect in the zone of the magnetic cell, which is twice as large as the crystal's primitive cell and folds its bands.", "r²SCAN can choose the wrong magnetic order, or give one to a crystal that really has none."], "caution": "Some of these results are doubtful; see the notes after them.", "values": {"formation_energy_eV_per_atom": -2.551, "energy_above_hull_meV_per_atom": 9, "cohesive_energy_eV_per_atom": 5.71, "band_gap_eV": 0.65, "gap_is_direct": false, "least_direct_gap_eV": 1.15, "density_g_per_cm3": 6.4, "volume_Å3_per_atom": 12.77, "magnetic_order": "antiferromagnetic", "kind_of_order_is_decided_in_this_method": true, "net_moment_μB_per_formula_unit": 0.0, "dimensions_of_bonding": 3, "is_polar": false, "nearest_neighbours_Å": {"Cu–O": 1.91, "La–O": 2.33, "Ca–O": 2.48}, "neighbours": {"Ca": "8 O at 2.48 Å [CaO₈ cube]", "La": "9 O (1 at 2.33, 4 at 2.62 and 4 at 2.76 Å)", "Cu": "5 O (4 at 1.91 and 1 at 2.40 Å) [CuO₅ square pyramid]", "O1": "5 La (1 at 2.33 and 4 at 2.76 Å) and 1 Cu at 2.40 Å", "O2": "2 Cu at 1.91 Å (178° apart), 2 Ca at 2.48 Å and 2 La at 2.62 Å"}, "shortest_distances_of_other_pairs_Å": {"Ca–Cu": 3.11, "Cu–Cu": 3.11, "La–Cu": 3.25, "Ca–La": 3.38, "Ca–Ca": 3.81, "La–La": 3.81}, "lowest_mixture_of_other_formulas": [{"formula": "La2CuO4", "space_group": "I4/mmm", "share_of_atoms": 0.636, "formation_energy_eV_per_atom": -2.874, "structure_is_from": "the Materials Project"}, {"formula": "Ca2CuO3", "space_group": "Immm", "share_of_atoms": 0.218, "formation_energy_eV_per_atom": -2.418, "structure_is_from": "the Materials Project"}, {"formula": "CaCu3O4", "space_group": "Pm-3n", "share_of_atoms": 0.145, "formation_energy_eV_per_atom": -1.402, "structure_is_from": "the Materials Project"}], "energy_above_that_mixture_meV_per_atom": 9}, "structure": {"cell": {"a": 3.81, "c": 19.348}, "sites": [["Ca", "2a", 0, 0, 0], ["La", "4e", 0, 0, 0.1748], ["Cu", "4e", 0, 0, 0.4195], ["O", "4e", 0, 0, 0.2952], ["O", "8g", 0, 0.5, 0.0819]], "relaxed_in": "r²SCAN", "before_relaxation": {"source": "a calculated one from the Open Quantum Materials Database", "space_group": "I4/mmm", "cell": {"a": 3.802, "c": 19.267}, "sites": [["Ca", "2a", 0, 0, 0], ["La", "4e", 0, 0, 0.175], ["Cu", "4e", 0, 0, 0.4185], ["O", "4e", 0, 0, 0.2948], ["O", "8g", 0, 0.5, 0.082]]}}, "notes_on_the_results": {"notes": ["Through its 8 O, Ca shares faces with 2 La, edges with 4 Ca and 8 Cu, and corners with 8 La. Through its 9 O, La shares faces with 1 Ca, 4 La and 4 Cu, edges with 4 La, and corners with 4 Ca, 4 La and 1 Cu. Through its 5 O, Cu shares faces with 4 La, edges with 4 Ca, and corners with 1 La and 4 Cu (Cu–O–Cu 178°).", "Without a U, the gap in r²SCAN of a compound with moments on an open d shell can be several times too narrow."]}, "run_times": {"relaxation_and_ground_state": ["r²SCAN single point, 10 runs: from 6 s (11 atoms, 243 k-points, light settings) to 15 s (22 atoms, 100 k-points, spin-polarised, light settings) on 4 vCPUs (AMD EPYC), summing to 99 s.", "r²SCAN single point, 5 runs (22 atoms, spin-polarised): from 10 s to 13 s (both of those: 100 k-points, light settings) on 16 vCPUs, summing to 56 s.", "r²SCAN relaxation, 6 runs (spin-polarised): from 10 s (11 atoms, 256 k-points, 7 steps) to 29 s (22 atoms, 128 k-points, 6 steps) on 16 vCPUs (AMD EPYC), summing to 93 s.", "r²SCAN single point with band energies, 2 runs (22 atoms, 128 k-points, spin-polarised): 19 s (bands at 38 k-points) and 31 s (bands at 99 k-points) on 16 vCPUs (AMD EPYC).", "Together these used 60 vCPU-minutes."]}}